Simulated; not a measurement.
{"material": "amorphous SiO₂/largely crystalline HfO₂ with an oxide layer of B, at 3.6×10¹⁴ cations/cm²", "family": "thinner and thicker dipole layers between amorphous silica and largely crystalline hafnia", "design": {"dopant": "B", "codopant": null, "share": 50, "cations": 4}, "added_cations_1e14_per_cm2": {"B": 3.63}, "method": "Learned potentials made this structure. NEP89 quenched the two films, and PET-MAD relaxed them, and then, with every mass set to 25 u, melted the middle of the stack at 5000 K, held it at 3200 K for 4.5 ps, cooled it to 1400 K in 9 ps and then to 100 K, and relaxed it. r²SCAN at 500 eV (PAW, Γ point, dipole correction) then relaxed it for up to 12 steps, towards 0.12 eV/Å. Atoms tagged 0 stayed where the potentials put them, and those tagged 2 moved as one body. The undoped stacks' and crystalline oxides' values were calculated beforehand in the DFT code, with the same PAW files. A threshold shift is the vacuum step of a blank, which is the same stack with a layer of HfO₂, less this stack's. The blank's layer has as many cations as this one. What HSE06 adds to the blank is taken from a blank with eight. No cell was tested for whether bonds still join the silica to the hafnia.", "check_against_measurements": "At this dose the method failed its check. With La, Al and Y, mean shifts from the blank were 0.165 V off, where predicting no shift gives 0.166, though the three came out in the measured order. From the stack with no layer, which wasn't the check's zero, they were 0.05 V off. The measured values were interpolated or scaled from other doses, and the other elements and quantities are unchecked at this one. No measured shift was compared for B.", "limits": "There is no silicon channel, gate metal or fixed charge, and the layer was put at the interface by hand. The potentials have no explicit long-range electrostatics. PET-MAD's energies favour large dipoles more than r²SCAN's do, so it probably exaggerates differences between layers. The slab's free faces can set its gap. The melt's height is fixed by an assumed volume for each oxide, which the added thickness mostly repeats.", "note": "This is one small glass. Its step scatters from glass to glass by 0.6 to 1.2 V, depending on the layer, so only the mean of many is a prediction. A state's shares are as the DFT code divides it among the atoms, and another division would give other shares.", "zero_of_the_shifts": "The blank only adds HfO₂ to HfO₂, which should shift nothing, yet its vacuum step lies 0.21 ± 0.05 V from that of the stack with no layer, for an unknown cause. So the zero of these shifts is unsure by about that much, and those from the blank were mostly more negative than the measured ones. This layer's mean shift is negative from the blank and positive from the stack with no layer, so the calculation doesn't show which way it moves a threshold.", "threshold_shift_of_all_cells_V": {"mean": -0.098, "standard_error": 0.08, "cells": 127, "mean_from_the_stack_with_no_layer": 0.111}, "r2SCAN": {"vacuum_step_hafnia_less_silica_eV": -2.561, "slab_gap_eV": 2.868, "highest_filled_state_shares": {"Si": 0.05, "O": 0.95, "Hf": 0.0, "B": 0.0}, "lowest_empty_state_shares": {"Si": 0.0, "O": 0.38, "Hf": 0.61, "B": 0.01}, "threshold_shift_V": 0.818, "largest_force_left_eV_per_angstrom": 0.088, "dopants": {"B": {"effective_coordination_number": 2.91, "oxygen_bond_angstrom": 1.364, "share_of_its_oxygens_on_Si": 0.67, "share_of_its_oxygens_on_Hf": 0.42}}, "Si_O_Si_bridges": 42, "oxygens_on_one_Si": 13, "O_O_bonds": 0}, "structure_from_the_learned_potentials": {"cell_angstrom": [10.5, 10.5, 28.0], "elements": "Si O O O O O O Si O Si O O Si O Si Si O O O O O O O Si O Si Si Si O Si O O Si O Si O O O Si Si O O O O O O Si Si O O O O O O Si Si O O O O O Si Si O O O O Si O Si O Si O Hf Hf O Hf Hf Hf O O Hf Hf O O Hf Hf O Hf O O O O O O O Hf O Hf Hf O O O Hf O O O O O O Hf O O Hf O O O Hf O O O Hf O O O Hf O Hf O O O O O O O Hf Hf O Hf Hf O O O O B O O B B B O O O O", "tags": "0001010101010001011001101010100111000001011010011110001100101100101111101222212122212212112121222111122122112211111112222221122111212121122121111111111111", "positions_angstrom": [[4.192, 7.309, 6.409], [10.113, 2.678, 7.085], [5.676, 0.878, 5.287], [4.274, 4.545, 12.224], [7.445, 2.252, 6.793], [3.844, 7.162, 12.207], [2.158, 2.069, 6.564], [5.53, 9.88, 11.182], [2.629, 6.923, 6.182], [10.304, 0.928, 11.646], [1.363, 6.406, 8.51], [2.357, 5.508, 10.764], [7.486, 5.762, 8.744], [6.693, 7.176, 8.63], [5.198, 10.013, 6.106], [7.965, 0.37, 9.809], [8.448, 8.192, 6.543], [7.863, 5.472, 10.318], [9.546, 7.871, 17.688], [10.499, 6.681, 6.142], [5.989, 3.708, 5.419], [3.118, 2.551, 10.966], [1.93, 8.058, 10.639], [3.377, 1.341, 7.359], [3.876, 9.819, 11.747], [1.363, 6.176, 6.882], [2.967, 8.493, 11.864], [5.959, 2.256, 6.169], [6.428, 1.792, 14.725], [1.162, 3.162, 7.245], [6.44, 9.789, 7.127], [9.019, 5.046, 12.679], [1.342, 6.603, 10.117], [8.252, 9.481, 13.352], [8.837, 1.728, 7.39], [5.156, 6.067, 6.05], [8.263, 9.516, 8.946], [6.666, 4.734, 7.789], [5.213, 7.354, 9.247], [0.651, 2.927, 13.752], [4.788, 8.552, 5.503], [5.908, 0.648, 12.299], [4.854, 5.999, 10.066], [4.737, 2.256, 7.269], [6.388, 0.332, 10.048], [1.644, 3.34, 8.801], [6.424, 5.077, 6.195], [5.34, 1.151, 13.67], [2.026, 8.624, 13.252], [1.961, 3.512, 13.075], [10.317, 4.128, 14.458], [8.926, 6.031, 8.06], [8.643, 1.626, 8.997], [3.774, 10.405, 6.775], [3.413, 3.193, 12.415], [8.925, 6.074, 11.419], [4.245, 7.67, 8.007], [7.83, 5.786, 5.695], [5.05, 8.718, 10.035], [1.404, 4.589, 6.559], [5.88, 4.19, 16.867], [8.935, 9.054, 14.714], [8.938, 6.659, 6.549], [8.978, 0.225, 6.777], [10.168, 2.109, 12.766], [2.813, 1.052, 8.857], [10.366, 6.299, 10.714], [2.077, 2.122, 9.814], [0.755, 1.459, 10.469], [3.853, 5.81, 11.326], [6.571, 8.748, 11.859], [8.029, 9.513, 7.335], [6.28, 1.849, 17.56], [9.48, 1.468, 22.286], [4.233, 9.301, 21.185], [0.734, 7.862, 22.71], [5.982, 1.466, 22.287], [0.185, 0.58, 16.161], [9.48, 6.717, 22.285], [4.082, 9.565, 18.86], [2.482, 8.184, 20.893], [7.73, 9.304, 21.188], [2.482, 6.714, 22.282], [7.786, 4.46, 19.039], [0.728, 5.421, 22.652], [0.732, 4.05, 21.184], [7.653, 8.575, 17.19], [7.726, 5.424, 22.659], [2.521, 0.417, 18.609], [0.108, 9.241, 14.544], [7.733, 2.616, 22.712], [1.026, 9.501, 19.079], [5.982, 2.936, 20.897], [4.596, 10.376, 14.364], [7.733, 7.865, 22.713], [4.231, 7.862, 22.711], [7.73, 4.053, 21.187], [0.546, 10.206, 12.398], [9.274, 5.953, 18.647], [5.802, 0.243, 18.633], [7.497, 9.63, 18.939], [2.482, 2.934, 20.892], [4.23, 2.613, 22.711], [6.036, 5.352, 18.534], [7.727, 0.174, 22.661], [9.47, 0.214, 20.701], [8.883, 0.393, 11.156], [1.85, 9.717, 16.645], [0.734, 2.612, 22.71], [2.477, 0.21, 20.7], [2.43, 5.332, 18.585], [4.317, 6.488, 17.932], [2.274, 6.709, 16.939], [4.36, 2.819, 17.49], [8.876, 10.089, 16.037], [4.247, 4.259, 19.053], [9.306, 2.23, 16.472], [0.732, 9.3, 21.184], [9.48, 8.188, 20.897], [5.977, 0.213, 20.701], [0.728, 0.171, 22.654], [4.232, 4.051, 21.184], [2.478, 5.46, 20.699], [9.785, 5.02, 17.043], [3.621, 1.052, 16.8], [5.982, 6.714, 22.286], [5.976, 5.463, 20.699], [4.065, 9.701, 16.011], [0.929, 1.502, 17.768], [0.823, 6.611, 19.012], [4.232, 0.171, 22.656], [8.558, 7.503, 12.095], [5.983, 8.187, 20.897], [4.119, 1.674, 19.114], [9.469, 5.464, 20.7], [7.376, 2.878, 16.017], [0.456, 3.45, 17.029], [9.481, 2.938, 20.897], [2.482, 1.464, 22.284], [0.948, 8.116, 17.724], [4.231, 5.42, 22.655], [7.326, 6.829, 18.142], [4.118, 7.717, 15.85], [0.802, 4.064, 18.967], [9.041, 4.533, 13.944], [1.041, 1.961, 15.036], [8.206, 7.794, 15.36], [7.758, 8.578, 12.402], [0.901, 9.336, 13.35], [3.65, 6.982, 16.84], [4.188, 2.288, 13.483], [2.533, 3.885, 17.051], [5.908, 9.615, 16.86], [7.976, 4.259, 14.71]]}, "structure_after_r2SCAN": {"cell_angstrom": [10.5, 10.5, 28.0], "elements": "Si O O O O O O Si O Si O O Si O Si Si O O O O O O O Si O Si Si Si O Si O O Si O Si O O O Si Si O O O O O O Si Si O O O O O O Si Si O O O O O Si Si O O O O Si O Si O Si O Hf Hf O Hf Hf Hf O O Hf Hf O O Hf Hf O Hf O O O O O O O Hf O Hf Hf O O O Hf O O O O O O Hf O O Hf O O O Hf O O O Hf O O O Hf O Hf O O O O O O O Hf Hf O Hf Hf O O O O B O O B B B O O O O", "tags": "0001010101010001011001101010100111000001011010011110001100101100101111101222212122212212112121222111122122112211111112222221122111212121122121111111111111", "positions_angstrom": [[4.192, 7.309, 6.409], [10.113, 2.678, 7.085], [5.676, 0.878, 5.287], [4.23, 4.514, 12.248], [7.445, 2.252, 6.793], [3.797, 7.125, 12.237], [2.158, 2.069, 6.564], [5.517, 9.83, 11.171], [2.629, 6.923, 6.182], [10.28, 0.893, 11.606], [1.363, 6.406, 8.51], [2.351, 5.476, 10.756], [7.486, 5.762, 8.744], [6.693, 7.176, 8.63], [5.198, 10.013, 6.106], [7.943, 0.37, 9.801], [8.448, 8.192, 6.543], [7.849, 5.44, 10.318], [9.38, 7.658, 17.705], [10.499, 6.681, 6.142], [5.989, 3.708, 5.419], [3.04, 2.529, 11.001], [1.881, 8.015, 10.675], [3.377, 1.341, 7.359], [3.848, 9.774, 11.744], [1.363, 6.176, 6.882], [2.932, 8.458, 11.876], [5.959, 2.256, 6.169], [6.318, 1.622, 14.787], [1.162, 3.162, 7.245], [6.44, 9.789, 7.127], [8.967, 4.966, 12.704], [1.317, 6.559, 10.119], [8.142, 9.394, 13.374], [8.837, 1.728, 7.39], [5.156, 6.067, 6.05], [8.263, 9.516, 8.946], [6.666, 4.734, 7.789], [5.213, 7.354, 9.247], [0.613, 2.842, 13.769], [4.788, 8.552, 5.503], [5.907, 0.527, 12.35], [4.856, 6.013, 10.098], [4.737, 2.256, 7.269], [6.368, 0.331, 10.069], [1.644, 3.34, 8.801], [6.424, 5.077, 6.195], [5.255, 1.033, 13.676], [1.99, 8.615, 13.277], [1.952, 3.461, 13.183], [10.245, 4.013, 14.49], [8.926, 6.031, 8.06], [8.643, 1.626, 8.997], [3.774, 10.405, 6.775], [3.373, 3.161, 12.44], [8.907, 6.003, 11.436], [4.245, 7.67, 8.007], [7.83, 5.786, 5.695], [5.018, 8.724, 10.01], [1.404, 4.589, 6.559], [5.741, 3.991, 16.876], [8.846, 8.912, 14.705], [8.938, 6.659, 6.549], [8.978, 0.225, 6.777], [10.163, 2.079, 12.723], [2.813, 1.052, 8.857], [10.356, 6.218, 10.74], [2.05, 2.107, 9.802], [0.727, 1.413, 10.426], [3.836, 5.784, 11.333], [6.547, 8.646, 11.799], [8.029, 9.513, 7.335], [6.149, 1.655, 17.594], [9.313, 1.248, 22.288], [4.065, 9.081, 21.187], [0.566, 7.642, 22.712], [5.814, 1.246, 22.289], [0.066, 0.41, 16.134], [9.313, 6.497, 22.287], [3.932, 9.341, 18.906], [2.315, 7.965, 20.895], [7.562, 9.084, 21.19], [2.314, 6.494, 22.284], [7.619, 4.257, 19.054], [0.56, 5.202, 22.654], [0.564, 3.831, 21.186], [7.502, 8.362, 17.164], [7.559, 5.204, 22.661], [2.376, 0.192, 18.614], [0.01, 9.177, 14.5], [7.565, 2.396, 22.714], [0.87, 9.283, 19.087], [5.814, 2.717, 20.899], [4.452, 10.282, 14.353], [7.565, 7.646, 22.715], [4.063, 7.642, 22.713], [7.562, 3.834, 21.189], [0.502, 10.166, 12.374], [9.115, 5.75, 18.651], [5.644, 0.019, 18.615], [7.328, 9.395, 18.929], [2.314, 2.714, 20.894], [4.062, 2.393, 22.713], [5.877, 5.15, 18.536], [7.559, -0.045, 22.663], [9.302, -0.005, 20.704], [8.842, 0.377, 11.162], [1.713, 9.518, 16.656], [0.566, 2.393, 22.712], [2.309, -0.01, 20.702], [2.278, 5.122, 18.581], [4.162, 6.273, 17.924], [2.117, 6.51, 16.95], [4.229, 2.6, 17.497], [8.772, 9.901, 16.06], [4.093, 4.046, 19.058], [9.185, 2.031, 16.466], [0.564, 9.081, 21.186], [9.312, 7.969, 20.899], [5.809, -0.006, 20.703], [0.56, -0.048, 22.656], [4.064, 3.832, 21.186], [2.31, 5.24, 20.702], [9.59, 4.79, 17.064], [3.537, 0.798, 16.84], [5.814, 6.494, 22.288], [5.808, 5.243, 20.701], [3.907, 9.497, 15.942], [0.816, 1.306, 17.753], [0.663, 6.405, 19.01], [4.064, -0.049, 22.658], [8.551, 7.432, 12.128], [5.815, 7.967, 20.9], [3.952, 1.471, 19.128], [9.301, 5.244, 20.702], [7.262, 2.733, 16.034], [0.316, 3.25, 17.022], [9.313, 2.718, 20.899], [2.314, 1.245, 22.286], [0.781, 7.914, 17.725], [4.063, 5.2, 22.657], [7.158, 6.615, 18.101], [3.962, 7.507, 15.838], [0.645, 3.863, 18.97], [8.964, 4.397, 13.942], [0.931, 1.816, 15.035], [8.139, 7.628, 15.329], [7.712, 8.489, 12.392], [0.838, 9.297, 13.328], [3.493, 6.777, 16.833], [4.164, 2.216, 13.464], [2.391, 3.681, 17.058], [5.743, 9.39, 16.843], [7.896, 4.056, 14.687]]}, "run_times": ["melt and quench of 2 cells with the learned potential PET-MAD, 64 runs (154 atoms): 2,157 to 5,452 s each on 4 vCPUs (AMD EPYC, Intel Xeon).", "r²SCAN relaxation, 128 runs (154 atoms): 102 to 802 s each on 16 vCPUs (AMD EPYC, Intel Xeon).", "HSE06 single point, 4 runs (154 atoms): 323 to 417 s each on 16 vCPUs (AMD EPYC)."]}